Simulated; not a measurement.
{"formula": "Mg3TeSe2", "space_group": "Cc", "property": "point defect", "of": {"defect": "interstitial H"}, "method": {"name": "r²SCAN+rVV10 supercell at one k-point, searched from several starting structures in PBEsol, corrected for its size, and set against HSE06's band edges", "program": "VASP 6.6.1, with our DFT code for the band edges and the permittivity, and pydefect 0.10.1 for the correction", "known_error": "Hydrogen's levels were 0.07 eV from measured ones on average in eight semiconductors, though in wide gaps it came out deep where a shallow state is also seen; formation energies were 0.5 eV off for Schottky and Frenkel pairs, nearly all in halides, and a like calculation of neutral oxygen vacancies was 0.8 eV off."}, "notes": ["Charges from +1 to −1 were calculated, in a supercell of 48 atoms whose images lie 11.4 Å apart. There, at one mean-value k-point, away from Γ, VASP relaxed twelve defect structures with PBEsol, and then, with r²SCAN+rVV10, the best at each charge that the defect held. A relaxation stops, often at its first step in the second functional, once it is predicted to gain under 4 meV more in the first or 8 meV in the second, and that gain is counted. One that runs out of steps may have up to 50 meV left. The size correction (after Kumagai and Oba) uses a static permittivity of 6.9 to 7.0 by axis.", "H₂ is taken as no richer than at 1000 K and 1 bar, and all else is at 0 K.", "Only its likeliest places were calculated, so a lower one may have been missed. Only the nearest neighbours are listed, so longer bonds may be left out. HSE06 often makes so wide a gap too narrow, by a few tenths of an eV or, in the widest, by over 2 eV, so levels may lie further from one edge or both than is given, and one just inside the true gap may be missed. The edges' error also passes into the formation energies of charged states, and of those with a shallow or localised carrier.", "The remaining notes are on the crystal's structure and ground state.", "The gap in r²SCAN+rVV10 is typically 20 to 30% too narrow, by our tests.", "With spin–orbit coupling a gap in r²SCAN+rVV10 is usually too narrow, so it needn't be nearer the real one than the gap without."], "values": {"host_band_gap_eV": 3.24, "stable_charges": [1, -1], "transition_levels": [{"charges": "+1/-1", "above_valence_band_eV": 1.47, "below_conduction_band_eV": 1.77}], "formation_energy_with_fermi_level_at_valence_band_top_eV": {"+1": 0.55, "-1": 3.5}, "formation_energy_with_fermi_level_in_mid_gap_eV": 1.88, "growth_for_these_energies": {"favours_the_defect": "most", "chemical_potentials_from_elements_at_0_K_eV": {"H": -0.71}, "in_equilibrium_with": ["H₂ gas at 1000 K and 1 bar"]}}, "structure": {"cell": {"a": 7.461, "b": 12.939, "c": 7.452, "beta": 109.3}, "sites": [["Mg", "4a", 0, 0.0824, 0], ["Mg", "4a", 0.0262, 0.239, 0.5018], ["Mg", "4a", 0.031, 0.4057, 0.0222], ["Te", "4a", 0.3934, 0.086, 0.1308], ["Se", "4a", 0.3928, 0.2544, 0.6339], ["Se", "4a", 0.3947, 0.4175, 0.1332]], "relaxed_in": "r²SCAN+rVV10", "starting_structure": "a calculated one from the Alexandria database"}, "ground_state": {"method": "r²SCAN+rVV10", "program": "our DFT code", "energy_above_hull_meV_per_atom": 27, "magnetic_order": "none"}, "notes_on_the_results": {"notes": ["Aligned by the mean electrostatic potential, HSE06's valence-band top lies 0.30 eV below r²SCAN+rVV10's, and its conduction-band bottom 0.01 eV above r²SCAN+rVV10's, whose gap is 2.93 eV with the supercell's settings. These values leave out spin–orbit coupling, which narrows the ground state's gap by 0.13 eV. Unless it is said below, a deep level stays put while those edges move, so its depth changes by that edge's shift.", "The level (+1/−1) takes more than one electron at once (negative U), and there the charge 0 lies 0.29 eV higher with its hole self-trapped (and its self-interaction taken out).", "At a charge of +1, it has 1 Te at 1.69 Å. At a charge of −1, it has 3 Mg at 1.97 to 2.06 Å.", "The following capture's numbers are only for information, and aren't settled, since one of its two states is never stable. At a charge of 0 the defect can capture an electron from the conduction-band bottom, which frees 2.06 eV. The atoms then move, by 4.6 amu^½ Å in mass-weighted distance, and give 0.90 eV to phonons, so the emission peaks at 1.17 eV. Of that relaxation, 0.15 eV is the correction for the cell's size, mostly for the ions' polarisation beyond it. The motion and its forces are only those within the cell. By the forces that set off that motion, the phonons' mean energy is 28 meV, and so the Huang–Rhys factor is 32. That makes the band 0.37 eV wide at half its height in the cold, and 0.53 eV at 300 K. The two states' parabolas cross 0.38 eV up, which is the classical barrier to capture without light. Any error in HSE06's gap passes into these energies. This capture is at the level (0/−1), 1.18 eV above the valence-band top and 2.06 eV below the conduction-band bottom. That isn't among the levels above, since the state at a charge of 0 misses being stable by 0.29 eV where it comes nearest. In that state the hole traps itself. 44% of its orbital is on one H, with 31% in all on three Se nearby. The H's 3 bonds to Mg, of 1.97 to 2.06 Å, lengthen by between 0.27 and 0.37 Å.", "With the Fermi level at the valence-band top, the formation energy is 2.32 eV at a charge of 0. By these runs that charge is never stable."]}, "run_times": {"this_property": ["Our DFT code, r²SCAN single point, 2 runs (12 atoms): 14 s (3×3×3 k-mesh) and 37 s (5×5×5 k-mesh) on 4 vCPUs (AMD EPYC).", "Our DFT code, r²SCAN single point with band energies (12 atoms, 3×3×3 k-mesh, bands at 77 k-points): 17 s on 16 vCPUs (AMD EPYC).", "Our DFT code, r²SCAN single point with band energies, 2 runs (12 atoms): 19 s (3×3×3 k-mesh, bands at 10 k-points) and 27 s (4×4×4 k-mesh, bands at 4 k-points) on 4 vCPUs (AMD EPYC).", "Our DFT code, HSE06 single point with band energies (12 atoms, 3×3×3 k-mesh, bands at 2 k-points): 2.1 min on 16 vCPUs (AMD EPYC).", "Our DFT code, r²SCAN DFPT Γ-point phonons, permittivity and Born charges with their ground state (12 atoms, 3×3×3 k-mesh, further k-points of its own for the field's response): 74 s on 16 vCPUs (AMD EPYC).", "pydefect, finite-size charge corrections, 21 runs: 2 to 4 s each on 4 vCPUs (AMD EPYC), summing to 63 s.", "Its runs, timed or not, include those on the perfect crystal, and any on an element, but not those behind its hull of competing phases."]}}